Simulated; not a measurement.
{"formula": "Ba2InGaS5", "space_group": "Cmc2_1", "property": "Bader charges", "method": {"name": "r²SCAN+rVV10, with Bader's analysis of the density", "program": "our DFT code", "known_error": "In our tests on over 100 crystals, our DFT code's and VASP's mean charges of an element differed by 0.01 e in the median, and by about 0.3 e at most, in perchlorates, where our DFT code's match a calculation with all the electrons."}, "notes": ["Sites are numbered by element in the order of the structure's list, and are given only where an element's atoms differ by 0.05 e or more.", "A Bader charge is not an oxidation state: in a salt it's usually smaller, and in an alloy it also counts how the atoms share the space.", "Our own script averages the atoms' charges, and gives any maximum of the density on a bond between two like atoms of a non-metal or metalloid to those atoms.", "The remaining notes are on the crystal's structure and ground state.", "The gap in r²SCAN+rVV10 is typically 20 to 30% too narrow, by our tests."], "structure": {"cell": {"a": 3.963, "b": 18.193, "c": 12.611}, "sites": [["Ba", "4a", 0, 0.1166, 0], ["Ba", "4a", 0, 0.1289, 0.3721], ["In", "4a", 0, 0.215, 0.659], ["Ga", "4a", 0, 0.4383, 0.2477], ["S", "4a", 0, 0.052, 0.6467], ["S", "4a", 0, 0.2899, 0.0249], ["S", "4a", 0, 0.3157, 0.3016], ["S", "4a", 0, 0.3512, 0.6839], ["S", "4a", 0, 0.4989, 0.4009]], "relaxed_in": "r²SCAN+rVV10", "starting_structure": "a calculated one from the Alexandria database"}, "values": {"mean_charges_e": {"Ba": 1.49, "In": 1.42, "Ga": 1.29, "S": -1.14}, "charges_of_unlike_sites_e": {"S1": -1.01, "S2": -1.16, "S3": -1.11, "S4": -1.23, "S5": -1.18}, "mean_basin_volumes_Å3": {"Ba": 25.6, "In": 15.8, "Ga": 12.7, "S": 29.5}}, "ground_state": {"method": "r²SCAN+rVV10", "program": "our DFT code", "energy_above_hull_meV_per_atom": 29, "magnetic_order": "none"}, "run_times": {"this_property": ["Our DFT code, r²SCAN+rVV10 single point with Bader charges (18 atoms, 80 k-points): 18 s on 16 vCPUs (AMD EPYC)."]}}